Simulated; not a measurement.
{"formula": "C2H4N6O", "space_group": "Pnn2", "property": "spin–orbit splittings at the band edges", "method": {"name": "r²SCAN with spin–orbit coupling", "program": "dft", "known_error": "In our tests on 11 semiconductors with no atom heavier than tellurium, r²SCAN's split-off energies were typically 5% under the measured ones (in Carrier and Wei, arXiv:cond-mat/0403409), while its gaps are usually too narrow, and its spin splittings have had only one test against measurement (Sakano et al., arXiv:1205.3005)."}, "notes": ["The bands, and so the gap, were made self-consistent with spin–orbit coupling, with no atom moved.", "Coordinates of k are in the reciprocal axes of the conventional cell.", "The remaining notes are on the crystal's structure and ground state.", "In a crystal of molecules, the gap in r²SCAN+rVV10 was typically 35 to 45% narrower than by G₀W₀ in our tests."], "structure": {"cell": {"a": 10.138, "b": 11.963, "c": 4.071}, "sites": [["C", "4c", 0.0263, 0.2167, 0], ["C", "4c", 0.2457, 0.5453, 0.2924], ["H", "4c", 0.0365, 0.092, 0.337], ["H", "4c", 0.1228, 0.8593, 0.2444], ["H", "4c", 0.1605, 0.494, 0.3635], ["H", "4c", 0.1783, 0.6631, 0.6395], ["O", "4c", 0.1734, 0.0179, 0.5851], ["N", "4c", 0.0245, 0.8584, 0.2024], ["N", "4c", 0.0323, 0.6968, 0.8523], ["N", "4c", 0.0618, 0.3543, 0.6696], ["N", "4c", 0.1543, 0.2183, 0.9043], ["N", "4c", 0.1735, 0.3058, 0.6935], ["N", "4c", 0.25, 0.1418, 0.9675]], "relaxed_in": "r²SCAN+rVV10", "starting_structure": "a measured one from the Crystallography Open Database"}, "values": {"r²SCAN_gap_without_the_coupling_eV": 3.89, "r²SCAN_gap_with_the_coupling_eV": 3.89, "valence_top_at": "zone-boundary point k = (0.5, 0.5, 0.5)", "conduction_bottom_at": "Γ", "valence_spin_splitting_meV": 0, "valence_spin_splitting_coefficient_α_eV_Å": "under 0.05", "conduction_spin_splitting_meV": 0}, "ground_state": {"method": "r²SCAN+rVV10", "program": "dft", "energy_above_hull_meV_per_atom": 312, "magnetic_order": "none"}, "notes_on_the_results": {"notes": ["Without the coupling, neither edge is a threefold level that lies clear of the other bands, so no split-off energy is given.", "Spins at the valence edge: the band's two branches lie within 1 meV of each other. Near the zone-boundary point k = (0.5, 0.5, 0.5) they have no splitting that is linear in k, or one with a coefficient under 0.05 eV Å.", "Spins at the conduction edge: the band's two branches lie within 1 meV of each other. At Γ the level is fourfold, or nearly, so no one linear coefficient describes it."]}, "run_times": {"this_property": ["r²SCAN single point (52 atoms, 20 k-points): 29 s on 4 vCPUs (Intel Xeon).", "r²SCAN single point (52 atoms, 84 k-points): 14 s on 16 vCPUs (AMD EPYC).", "r²SCAN single point with band energies, 3 runs (52 atoms, 20 k-points): from 17 s (bands at 13 k-points) to 26 s (bands at 58 k-points) on 16 vCPUs (AMD EPYC), summing to 62 s.", "r²SCAN+SOC single point with band energies (52 atoms, 20 k-points, with a search for the band edges over many further k-points): 1.9 min on 16 vCPUs (AMD EPYC).", "Together these used 53 vCPU-minutes."]}}